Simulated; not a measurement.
{"material": "amorphous SiO₂/largely crystalline HfO₂ with an oxide layer of 75% Yb and 25% Ba", "family": "dipole layers between amorphous silica and largely crystalline hafnia", "design": {"dopant": "Ba", "codopant": "Yb", "share": 75}, "added_cations_1e14_per_cm2": {"Ba": 1.81, "Yb": 5.44}, "method": "Learned potentials made this structure. NEP89 quenched the two films, and PET-MAD relaxed them, and then, with every mass set to 25 u, melted the middle of the stack at 5000 K, held it at 3200 K for 4.5 ps, cooled it to 1400 K in 9 ps and then to 100 K, and relaxed it. r²SCAN in VASP at 420 eV (PAW, Γ point, dipole correction) then relaxed it for up to 12 steps, towards 0.12 eV/Å. Atoms tagged 0 stayed where the potentials put them, and those tagged 2 moved as one body. A threshold shift is the vacuum step of a blank, which is the same stack with a layer of HfO₂, less this stack's. The learned potential is poor for open 4f shells, so it melted Lu in place of Yb, and only the DFT relaxation tells the two apart. There Yb is trivalent, with its 4f electrons held in the core, so their levels are left out of the gap. Our DFT code has no PAW file of Eu, Gd or Yb with 4f in the core, so VASP calculated these cells. The undoped ones are our DFT code's.", "check_against_measurements": "This method missed its check: for six elements, differences between mean shifts were 0.32 V off, where 0.25 was allowed and predicting no change gives 0.44. That supports a large change's direction, and not its size. The other quantities are unchecked. No measured shift was compared for Ba. No measured shift was compared for Yb.", "limits": "There is no silicon channel, gate metal or fixed charge, and the layer was put at the interface by hand. The potentials have no explicit long-range electrostatics. PET-MAD's energies favour large dipoles more than r²SCAN's do, so it probably exaggerates differences between layers. The slab's free faces can set its gap. The melt's height is fixed by an assumed volume for each oxide, which the added thickness mostly repeats.", "note": "This is one small glass. Its step scatters from glass to glass by 0.6 to 1.2 V, depending on the layer, so only the mean of many is a prediction. A state's shares are of its weight inside VASP's PAW spheres, and another division would give other shares.", "zero_of_the_shifts": "The blank only adds HfO₂ to HfO₂, which should shift nothing, yet its vacuum step lies 0.26 ± 0.05 V from that of the stack with no layer, for an unknown cause. So the zero of these shifts is unsure by about that much, and those from the blank were mostly more negative than the measured ones.", "threshold_shift_of_all_cells_V": {"mean": -0.688, "standard_error": 0.084, "cells": 128, "mean_from_the_stack_with_no_layer": -0.423}, "r2SCAN": {"vacuum_step_hafnia_less_silica_eV": -0.589, "slab_gap_eV": 4.283, "highest_filled_state_shares": {"Si": 0.0, "O": 0.93, "Hf": 0.05, "Yb": 0.02, "Ba": 0.0}, "lowest_empty_state_shares": {"Si": 0.0, "O": 0.18, "Hf": 0.73, "Yb": 0.08, "Ba": 0.0}, "threshold_shift_V": -0.951, "largest_force_left_eV_per_angstrom": 0.291, "dopants": {"Ba": {"effective_coordination_number": 3.93, "oxygen_bond_angstrom": 2.601, "share_of_its_oxygens_on_Si": 0.67, "share_of_its_oxygens_on_Hf": 0.44}, "Yb": {"effective_coordination_number": 5.05, "oxygen_bond_angstrom": 2.176, "share_of_its_oxygens_on_Si": 0.54, "share_of_its_oxygens_on_Hf": 0.57}}, "Si_O_Si_bridges": 41, "oxygens_on_one_Si": 15, "O_O_bonds": 0}, "structure_from_the_learned_potentials": {"cell_angstrom": [10.5, 10.5, 30.0], "elements": "Si O Si O O O O Si Si Si O Si Si O O O O O Si O O O Si Si O O Si O O Si Si O Si O O O O O Si O O Si O O O O O Si Si O O O O Si Si O O O O O O Si Si O O O O Si O Si O O O Hf Hf O Hf Hf O Hf Hf O O O O O O O O O Hf Hf Hf O O O O O O O Hf Hf Hf Hf O O O O Hf O O O Hf O O Hf O O O O O Hf O O O O O Hf O O O O Hf O Hf Hf Hf Hf O O O O O Hf Yb O O Yb O O Yb Yb Yb O O O Ba O O Ba O Yb O", "tags": "1111100100001101100111010101011000010011100001010010110000011100101110112221112112112111112221111212111212121111121222121121221211121111121112211111111111111111111", "positions_angstrom": [[6.748, 6.634, 10.129], [9.819, 0.728, 12.602], [1.967, 4.95, 12.049], [5.324, 0.575, 15.904], [7.025, 0.199, 9.78], [4.228, 0.771, 6.262], [3.615, 0.023, 8.617], [0.135, 5.117, 9.809], [8.544, 1.323, 6.378], [1.654, 8.799, 6.882], [7.317, 7.693, 6.36], [6.32, 3.353, 6.414], [8.061, 4.055, 10.951], [7.198, 2.97, 10.176], [10.498, 6.438, 8.804], [7.067, 5.339, 11.162], [9.184, 4.462, 9.877], [3.289, 8.769, 6.713], [4.272, 9.977, 7.232], [7.523, 7.794, 10.889], [3.098, 9.455, 17.129], [7.003, 0.871, 12.195], [1.027, 1.058, 6.094], [5.777, 2.91, 9.451], [3.034, 5.487, 8.279], [5.06, 1.756, 10.369], [7.544, 6.204, 7.002], [0.545, 5.499, 11.323], [8.376, 9.32, 8.242], [6.545, 10.48, 16.831], [4.252, 1.657, 15.19], [3.107, 3.1, 7.388], [0.102, 6.146, 7.224], [7.594, 2.522, 5.83], [7.888, 10.376, 5.962], [8.518, 4.31, 14.684], [9.104, 5.886, 6.695], [1.35, 9.315, 8.424], [0.377, 0.034, 11.463], [9.733, 0.207, 10.192], [1.699, 0.317, 12.613], [2.081, 4.222, 7.924], [1.308, 1.248, 7.699], [0.946, 4.78, 6.916], [2.177, 1.953, 5.315], [3.408, 6.534, 16.431], [8.712, 1.345, 8.023], [5.992, 0.451, 10.996], [7.343, 9.203, 6.962], [6.665, 4.953, 6.422], [4.405, 1.748, 13.622], [1.139, 9.95, 5.835], [4.74, 10.103, 11.501], [3.972, 5.562, 9.677], [8.544, 0.18, 9.146], [5.803, 9.532, 7.354], [6.145, 2.661, 7.893], [0.892, 7.412, 6.574], [7.179, 6.339, 8.581], [8.673, 3.446, 12.294], [1.208, 3.985, 9.28], [9.066, 3.036, 13.856], [2.012, 0.276, 8.81], [4.918, 3.121, 5.577], [3.063, 5.762, 11.03], [10.025, 1.533, 5.733], [1.685, 0.632, 10.338], [8.26, 0.497, 13.132], [4.804, 4.175, 9.652], [3.613, 2.255, 6.088], [5.087, 6.744, 9.925], [7.523, 9.349, 16.3], [2.05, 9.757, 22.836], [9.056, 8.086, 23.966], [0.316, 5.649, 22.358], [9.084, 7.192, 18.332], [9.028, 2.801, 21.762], [7.3, 5.729, 18.281], [9.065, 4.659, 22.863], [2.021, 8.038, 16.283], [5.594, 7.859, 20.245], [7.306, 6.84, 24.094], [3.977, 9.056, 20.18], [7.358, 1.258, 21.625], [5.554, 1.693, 23.54], [3.626, 1.885, 18.186], [9.046, 9.839, 19.059], [0.369, 6.619, 16.484], [0.312, 6.379, 20.37], [1.917, 7.329, 18.521], [3.797, 0.358, 23.373], [7.298, 0.357, 23.385], [5.553, 8.094, 23.959], [5.791, 2.092, 19.74], [3.793, 3.814, 21.275], [0.076, 4.028, 16.884], [2.639, 1.415, 15.549], [3.808, 9.28, 24.676], [7.2, 8.993, 20.553], [9.056, 1.689, 23.556], [0.082, 0.416, 19.621], [0.346, 5.708, 18.36], [3.73, 10.428, 18.622], [3.816, 5.652, 22.356], [3.755, 6.477, 20.389], [2.055, 1.693, 23.538], [7.331, 6.38, 20.347], [2.045, 7.187, 22.159], [3.71, 5.987, 18.315], [3.728, 1.342, 21.588], [5.599, 7.063, 18.441], [9.008, 2.009, 19.715], [2.123, 2.794, 21.872], [5.566, 4.666, 22.853], [7.538, 6.462, 16.469], [0.295, 0.355, 23.383], [5.546, 7.186, 22.154], [3.806, 6.838, 24.097], [4.656, 3.058, 15.972], [0.302, 9.275, 24.684], [2.268, 8.871, 14.527], [9.096, 2.929, 17.856], [7.295, 9.278, 24.685], [5.208, 4.615, 18.397], [2.065, 4.663, 22.855], [0.306, 6.835, 24.103], [7.306, 3.775, 21.342], [7.321, 5.65, 22.356], [0.348, 3.716, 21.329], [2.358, 3.421, 11.922], [0.135, 2.986, 14.207], [5.555, 9.758, 22.824], [5.551, 2.762, 17.876], [0.206, 8.989, 20.716], [9.018, 7.954, 16.12], [9.001, 8.02, 20.197], [5.516, 2.739, 21.714], [2.052, 8.089, 23.965], [2.149, 4.631, 18.383], [1.919, 10.186, 19.446], [0.389, 1.219, 21.497], [9.059, 7.182, 22.158], [9.05, 9.753, 22.839], [2.016, 8.179, 20.338], [9.034, 7.967, 12.391], [7.326, 1.332, 17.463], [8.234, 9.461, 13.557], [0.057, 5.196, 14.838], [7.301, 3.834, 17.343], [0.13, 9.232, 16.054], [3.285, 1.569, 11.873], [7.294, 0.478, 19.654], [1.098, 0.167, 14.636], [9.126, 4.64, 18.89], [0.296, 8.902, 11.692], [8.257, 1.665, 14.291], [6.15, 5.071, 14.913], [5.773, 10.049, 18.249], [1.816, 5.596, 13.513], [2.941, 8.331, 12.166], [0.352, 1.619, 17.939], [1.936, 2.784, 17.164], [9.333, 7.032, 14.315]]}, "structure_after_r2SCAN": {"cell_angstrom": [10.5, 10.5, 30.0], "elements": "Si O Si O O O O Si Si Si O Si Si O O O O O Si O O O Si Si O O Si O O Si Si O Si O O O O O Si O O Si O O O O O Si Si O O O O Si Si O O O O O O Si Si O O O O Si O Si O O O Hf Hf O Hf Hf O Hf Hf O O O O O O O O O Hf Hf Hf O O O O O O O Hf Hf Hf Hf O O O O Hf O O O Hf O O Hf O O O O O Hf O O O O O Hf O O O O Hf O Hf Hf Hf Hf O O O O O Hf Yb O O Yb O O Yb Yb Yb O O O Ba O O Ba O Yb O", "tags": "1111100100001101100111010101011000010011100001010010110000011100101110112221112112112111112221111212111212121111121222121121221211121111121112211111111111111111111", "positions_angstrom": [[6.731, 6.699, 10.104], [9.695, 0.709, 12.584], [1.973, 5.097, 12.033], [5.239, 1.073, 15.732], [7.04, 0.219, 9.803], [4.228, 0.771, 6.262], [3.615, 0.023, 8.617], [0.139, 5.134, 9.817], [8.544, 1.323, 6.378], [1.654, 8.799, 6.882], [7.317, 7.693, 6.36], [6.32, 3.353, 6.414], [8.055, 4.134, 10.978], [7.187, 3.033, 10.223], [10.498, 6.438, 8.804], [7.071, 5.432, 11.156], [9.19, 4.474, 9.897], [3.289, 8.769, 6.713], [4.272, 9.977, 7.232], [7.46, 7.902, 10.852], [2.927, 10.212, 16.989], [6.964, 0.845, 12.235], [1.027, 1.058, 6.094], [5.788, 2.953, 9.452], [3.034, 5.487, 8.279], [5.074, 1.776, 10.327], [7.544, 6.204, 7.002], [0.543, 5.582, 11.311], [8.376, 9.32, 8.242], [6.472, 11.118, 16.699], [4.292, 2.219, 14.981], [3.107, 3.1, 7.388], [0.102, 6.146, 7.224], [7.594, 2.522, 5.83], [7.888, 10.376, 5.962], [8.642, 4.442, 14.788], [9.104, 5.886, 6.695], [1.35, 9.315, 8.424], [0.395, 0.174, 11.456], [9.727, 0.23, 10.195], [1.587, 0.71, 12.555], [2.081, 4.222, 7.924], [1.308, 1.248, 7.699], [0.946, 4.78, 6.916], [2.177, 1.953, 5.315], [3.297, 7.248, 16.233], [8.712, 1.345, 8.023], [5.973, 0.475, 10.995], [7.343, 9.203, 6.962], [6.665, 4.953, 6.422], [4.487, 2.146, 13.41], [1.139, 9.95, 5.835], [4.71, 10.15, 11.496], [3.969, 5.607, 9.666], [8.544, 0.18, 9.146], [5.803, 9.532, 7.354], [6.145, 2.661, 7.893], [0.892, 7.412, 6.574], [7.179, 6.339, 8.581], [8.675, 3.603, 12.354], [1.207, 3.998, 9.285], [9.085, 3.164, 13.909], [2.012, 0.276, 8.81], [4.918, 3.121, 5.577], [3.076, 5.869, 11.014], [10.025, 1.533, 5.733], [1.679, 0.71, 10.298], [8.192, 0.599, 13.233], [4.798, 4.208, 9.673], [3.613, 2.255, 6.088], [5.087, 6.79, 9.866], [7.482, 9.991, 16.247], [1.994, 10.55, 22.556], [9.0, 8.878, 23.686], [0.261, 6.442, 22.078], [8.982, 7.918, 18.05], [8.973, 3.592, 21.499], [7.245, 6.491, 18.021], [9.01, 5.452, 22.583], [1.914, 8.717, 16.158], [5.551, 8.642, 19.959], [7.251, 7.633, 23.814], [3.912, 9.81, 19.965], [7.318, 2.071, 21.373], [5.498, 2.486, 23.26], [3.599, 2.639, 17.936], [8.98, 10.599, 18.828], [0.283, 7.26, 16.214], [0.209, 7.128, 20.109], [1.816, 8.059, 18.308], [3.741, 1.151, 23.093], [7.242, 1.15, 23.104], [5.498, 8.887, 23.679], [5.728, 2.848, 19.517], [3.743, 4.602, 21.025], [0.084, 4.715, 16.699], [2.68, 2.127, 15.344], [3.753, 10.073, 24.396], [7.156, 9.745, 20.332], [9.001, 2.482, 23.276], [0.018, 1.171, 19.382], [0.29, 6.43, 18.13], [3.664, 11.193, 18.425], [3.761, 6.445, 22.076], [3.712, 7.246, 20.124], [2.0, 2.486, 23.258], [7.271, 7.145, 20.073], [1.989, 7.979, 21.879], [3.651, 6.708, 18.096], [3.672, 2.137, 21.329], [5.556, 7.795, 18.178], [8.958, 2.775, 19.45], [2.069, 3.597, 21.614], [5.511, 5.459, 22.573], [7.485, 7.104, 16.153], [0.24, 1.148, 23.103], [5.491, 7.978, 21.874], [3.75, 7.631, 23.817], [4.835, 3.624, 15.662], [0.246, 10.068, 24.404], [2.275, 9.467, 14.421], [9.04, 3.671, 17.594], [7.24, 10.071, 24.404], [5.115, 5.351, 18.109], [2.01, 5.456, 22.574], [0.251, 7.627, 23.823], [7.253, 4.567, 21.082], [7.266, 6.443, 22.076], [0.295, 4.502, 21.068], [2.328, 3.567, 11.917], [0.14, 2.947, 14.24], [5.5, 10.551, 22.544], [5.507, 3.504, 17.66], [0.148, 9.744, 20.434], [8.875, 8.609, 15.748], [8.942, 8.777, 19.908], [5.466, 3.535, 21.461], [1.997, 8.882, 23.684], [2.1, 5.362, 18.159], [1.884, 11.007, 19.298], [0.308, 2.009, 21.238], [9.004, 7.975, 21.878], [8.994, 10.546, 22.558], [1.964, 8.976, 20.089], [9.038, 8.29, 12.244], [7.203, 2.033, 17.25], [8.19, 9.566, 13.771], [0.006, 5.698, 14.726], [7.241, 4.57, 17.172], [0.004, 9.839, 15.81], [3.28, 1.744, 11.776], [7.247, 1.236, 19.448], [1.058, 0.834, 14.58], [9.084, 5.379, 18.614], [0.426, 9.042, 11.671], [8.191, 1.835, 14.295], [6.373, 5.518, 14.596], [5.7, 10.725, 18.134], [1.827, 5.781, 13.483], [2.935, 8.479, 12.295], [0.295, 2.31, 17.68], [1.895, 3.459, 16.95], [9.275, 7.254, 14.012]]}, "run_times": ["melt and quench of 2 cells with the learned potential PET-MAD, 64 runs (163 atoms): 3,443 to 9,035 s each on 4 vCPUs (AMD EPYC, Intel Xeon).", "r²SCAN relaxation in VASP, 128 runs (163 atoms): 1,469 to 5,126 s each on 16 vCPUs (AMD EPYC, Intel Xeon).", "HSE06 single point in VASP, 4 runs (163 atoms): 1,320 to 2,649 s each on 16 vCPUs (AMD EPYC, Intel Xeon)."]}